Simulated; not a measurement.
{"formula": "V3SiC", "space_group": "Cmcm", "property": "vacancy", "of": {"defect": "C vacancy", "charge": 0}, "method": {"name": "r²SCAN supercell, relaxed in a fixed cell", "program": "dft", "known_error": "In 25 pure metals the vacancy's energy was 0.3 eV from the measured one on average and up to 1.1 eV off; no alloy or metallic compound was checked, and of magnetic compounds only two oxides, whose O vacancies were 0.3 and 0.9 eV too high."}, "notes": ["It is in a supercell of 80 atoms that repeats every 9.9 Å.", "In the compound the chemical potential of C is at most its element's, and wherever it is lower, the vacancy costs less by as much."], "caution": "The crystal's structure or ground state is in some doubt; see the notes after the results.", "structure": {"cell": {"a": 3.046, "b": 9.691, "c": 7.759}, "sites": [["V", "4c", 0, 0.0475, 0.25], ["V", "8f", 0, 0.3656, 0.0499], ["Si", "4c", 0, 0.7464, 0.25], ["C", "4a", 0, 0, 0]], "relaxed_in": "r²SCAN", "starting_structure": "a calculated one, made by putting other elements into a structure from the Materials Project or the Crystallography Open Database and relaxing it with the learned potential PET-OMat"}, "values": {"formation_energy_with_its_atom_put_in_its_element_eV": 1.7, "the_same_with_no_atom_moved_eV": 2.04, "element_as": "graphite (space group P6_3/mmc)", "change_of_net_moment_muB": 0.0}, "ground_state": {"method": "r²SCAN", "program": "dft", "energy_above_hull_meV_per_atom": 26, "magnetic_order": "none"}, "notes_on_the_results": {"notes": ["Relaxing moves the nearest atoms: 6 V by between 0.20 Å inwards and 0.07 Å outwards. The only distance that shortens by 0.4 Å or more, to under 3.6 Å, is V–V, from 3.99 to 3.58 Å.", "A learned potential (PET-OMat) gave DFT its first guess, and found no other low minimum by pushing the atoms around this vacancy.", "The remaining notes are on the crystal's structure and ground state.", "The crystal lies 26 meV per atom above another structure of this formula, one built by analogy with a form of Ce₃SiC, in space group Pnma."]}, "run_times": {"this_property": ["The learned potential PET-OMat, relaxations of a supercell with a vacancy (79 atoms, 1 defect position): 32 s on 16 vCPUs (AMD EPYC).", "r²SCAN relaxation in a fixed cell, 2 runs (3×3×3 k-mesh, 5 steps): 55 s (80 atoms) and 64 s (79 atoms) on 16 vCPUs (Intel Xeon).", "r²SCAN single point, 4 runs (79 atoms): from 25 s (3×3×3 k-mesh) to 3.7 min (189 k-points) on 16 vCPUs, summing to 8.5 min.", "r²SCAN single point, 2 runs (10 atoms): 14 s (216 k-points) and 2.8 min (1,512 k-points) on 4 vCPUs.", "Together these used 3.1 vCPU-hours.", "Its runs, timed or not, include those on the perfect crystal, but not any shared ones behind its element's energy."]}}